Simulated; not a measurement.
{"formula": "K2FeC4O4", "space_group": "Fddd", "property": "spin–orbit splittings at the band edges", "method": {"name": "r²SCAN with spin–orbit coupling", "program": "dft", "known_error": "In our tests on 11 semiconductors with no atom heavier than tellurium, r²SCAN's split-off energies were typically 5% under the measured ones (in Carrier and Wei, arXiv:cond-mat/0403409), while its gaps are usually too narrow, and its spin splittings have had only one test against measurement (Sakano et al., arXiv:1205.3005)."}, "notes": ["The bands, and so the gap, were made self-consistent with spin–orbit coupling, with no atom moved.", "The crystal has an inversion, which with time reversal keeps every level twofold, so no band's spins are split.", "Coordinates of k are in the reciprocal axes of the conventional cell.", "The remaining notes are on the crystal's structure and ground state.", "The gap in r²SCAN is typically 20 to 30% too narrow, by our tests."], "values": {"r²SCAN_gap_without_the_coupling_eV": 3.86, "r²SCAN_gap_with_the_coupling_eV": 3.86, "valence_top_at": "near k = (0.54, 0.04, 0.04)", "conduction_bottom_at": "Γ", "valence_spin_splitting_meV": 0, "valence_spin_splitting_coefficient_α_eV_Å": 0, "conduction_spin_splitting_meV": 0, "conduction_spin_splitting_coefficient_α_eV_Å": 0}, "structure": {"origin_choice": 2, "cell": {"a": 5.538, "b": 11.521, "c": 22.958}, "sites": [["K", "16g", 0.125, 0.125, 0.4483], ["Fe", "8a", 0.125, 0.125, 0.125], ["C", "32h", 0.0739, 0.3009, 0.3305], ["O", "32h", 0.0327, 0.2552, 0.9501]], "relaxed_in": "r²SCAN", "starting_structure": "a measured one from the Crystallography Open Database"}, "ground_state": {"method": "r²SCAN", "program": "dft", "energy_above_hull_meV_per_atom": 330, "magnetic_order": "none"}, "notes_on_the_results": {"notes": ["Without the coupling, neither edge is a threefold level that lies clear of the other bands, so no split-off energy is given."]}, "run_times": {"this_property": ["r²SCAN+SOC single point with band energies (22 atoms, 32 k-points, with a search for the band edges over many further k-points): 18 s on 16 vCPUs (AMD EPYC)."]}}